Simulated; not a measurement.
{"formula": "CsH2AsO4", "space_group": "Fdd2", "property": "second-order optical susceptibility", "method": {"name": "r²SCAN perturbation theory to third order, for the electrons at low frequency with the ions held", "program": "The DFT code, with our own scripts for the figures over directions", "known_error": "In our tests on 17 crystals with gaps over 1.5 eV in r²SCAN, a main entry was typically 15% from the one measured with infrared light and at worst 3 times it, in NaNO₂, and small entries were far rougher."}, "notes": ["The response has local fields but no excitons, and keeps r²SCAN's own gap, which is about 4.9 eV on its k-mesh, though a mesh can miss the band edges.", "d is half of χ⁽²⁾, in Voigt's notation with x, y and z along a, b and c. Symmetry, and Kleinman's at low frequency, gives the entries that aren't listed, and all change sign in the inverted crystal.", "A powder's d is Kurtz and Perry's root mean square over orientations, which ignores phase matching. The largest d is a size, without its sign.", "The groups that contain hydrogen are held in one orientation here. In a real crystal such groups often turn or are disordered, which can average their share of the effect away.", "The remaining notes are on the crystal's structure and ground state.", "The gap in r²SCAN is typically 20 to 30% too narrow, by our tests."], "values": {"powder_d_pm_per_V": 0.53, "largest_d_with_pump_and_harmonic_polarised_alike_pm_per_V": 0.94, "light_polarised_for_that_d": "at θ = 53° from z and φ = 0° from x", "d_pm_per_V": {"d31": -0.78, "d32": 0.27, "d33": -0.2}, "refractive_indices_for_light_polarised": {"along a": 1.549, "along b": 1.571, "along c": 1.54}, "miller_ratio_pm_per_V": 0.187}, "measured": ["Measured on CsH2AsO4 (I-42d): refractive index 1.5516 (single crystal, at 1064.2 nm, in the basal plane, 298 K).", "Measured on CsH2AsO4 (I-42d): refractive index 1.5722 (single crystal, at 347.2 nm, along c, 298 K).", "Measured on CsH2AsO4 (tetragonal, I-42d): refractive index 1.572 (at 633 nm, in the basal plane).", "Measured on CsH2AsO4 (I-42d): refractive index 1.532 (single crystal, along c).", "Measured on CsH2AsO4 (I-42d): refractive index 1.567 (at 632.8 nm, in the basal plane).", "Measured on CsH2AsO4 (I-42d): refractive index 1.5429 (single crystal, at 694.3 nm, along c, 298 K)."], "structure": {"cell": {"a": 11.192, "b": 11.605, "c": 7.887}, "sites": [["Cs", "8a", 0, 0, 0], ["H", "16b", 0.0716, 0.2091, 0.634], ["As", "8a", 0, 0, 0.5195], ["O", "16b", 0.0269, 0.3812, 0.1305], ["O", "16b", 0.1191, 0.0266, 0.3842]], "relaxed_in": "r²SCAN", "starting_structure": "a measured one, of the deuterated compound, from the Crystallography Open Database"}, "ground_state": {"method": "r²SCAN", "program": "dft", "energy_above_hull_meV_per_atom": 0, "magnetic_order": "none"}, "notes_on_the_results": {"notes": ["Miller's ratio is the powder's d over the cube of the mean linear susceptibility. The run bounds its own numerical error at 0.01 pm/V in an entry of d."]}, "run_times": {"this_property": ["r²SCAN DFPT Raman tensors and χ⁽²⁾ with their ground state (16 atoms, 3×3×3 k-mesh, further k-points of its own for the field's response): 22 s on 16 vCPUs (AMD EPYC)."]}}